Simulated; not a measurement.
{"material": "amorphous Ge₁₈As₅Te₄₀S₃₇", "nominal_atomic_percent": {"As": 5.0, "Ge": 18.0, "S": 37.0, "Te": 40.0}, "how_its_cells_were_made": "A learned potential (a NEP) cooled 6 melts of about 100 atoms (starting temperature 1200 K) at 0.7 K/ps, under 0.3 GPa, and another, PET-MAD, annealed them. VASP, in r²SCAN+rVV10 without spin, then relaxed each glass's atoms and volume at 0 K. The melts were cooled under a load, which was chosen to bring six trial glasses near their measured densities. So fast a quench leaves more disorder than a real glass has, and the composition may really crystallise or unmix.", "caution": "Some of these results are doubtful; see the notes after them.", "cell": "Number 6 of 6. One cell's values scatter about the glass's.", "atoms_in_the_cell": {"As": 6, "Ge": 18, "S": 37, "Te": 40}, "structure": {"method": "A learned potential's quench, last relaxed in r²SCAN+rVV10 by our DFT code.", "cubic_cell_side_angstrom": 14.587, "positions_angstrom": {"As": [[3.5, 3.31, 9.35], [6.56, 8.34, 4.43], [14.45, 4.88, 3.35], [2.96, 4.58, 3.9], [3.51, 3.85, 11.79], [3.99, 8.16, 7.04]], "Ge": [[3.42, 14.36, 13.61], [1.12, 8.23, 0.23], [10.92, 3.76, 12.45], [13.01, 13.8, 1.6], [6.4, 14.2, 13.5], [12.24, 1.33, 14.32], [7.81, 9.9, 1.3], [13.24, 0.77, 7.13], [1.8, 13.97, 2.06], [7.51, 8.47, 10.81], [11.24, 4.25, 1.3], [0.57, 1.93, 9.74], [9.62, 6.41, 10.89], [8.3, 11.36, 12.54], [13.54, 6.82, 13.48], [0.02, 10.99, 2.51], [4.7, 6.63, 10.16], [0.75, 3.42, 6.51]], "S": [[11.18, 1.55, 12.37], [1.41, 12.0, 1.04], [2.84, 4.04, 6.14], [2.35, 0.97, 0.59], [14.43, 8.83, 2.03], [4.88, 12.93, 14.55], [0.57, 1.25, 6.07], [6.86, 10.2, 13.82], [8.4, 7.37, 12.53], [8.23, 7.03, 9.23], [0.2, 3.85, 8.63], [4.94, 1.08, 12.6], [8.04, 0.58, 14.58], [1.57, 6.37, 3.72], [8.95, 8.1, 1.58], [4.39, 7.64, 4.84], [4.97, 6.3, 7.96], [1.36, 3.21, 3.04], [8.44, 10.43, 10.45], [7.41, 13.26, 11.75], [11.14, 0.46, 1.5], [13.68, 14.25, 14.09], [9.69, 4.23, 14.28], [5.31, 8.72, 10.74], [9.52, 4.17, 10.76], [11.63, 7.21, 10.82], [12.5, 11.7, 2.07], [8.8, 11.86, 1.81], [11.79, 6.35, 1.84], [13.75, 4.62, 5.53], [6.01, 9.78, 2.7], [0.07, 8.72, 12.87], [13.1, 3.29, 0.41], [2.64, 1.21, 9.41], [14.48, 0.03, 3.06], [13.76, 0.26, 9.27], [0.63, 6.03, 0.2]], "Te": [[3.71, 13.8, 3.82], [12.22, 7.77, 7.61], [5.02, 4.81, 0.98], [12.43, 13.19, 5.93], [13.17, 4.95, 11.46], [0.66, 11.21, 5.07], [4.94, 7.08, 14.07], [9.94, 5.57, 4.7], [3.32, 11.14, 4.34], [6.21, 3.83, 4.51], [0.09, 11.15, 8.96], [1.74, 13.18, 12.03], [11.98, 10.73, 9.31], [10.81, 3.14, 3.58], [8.49, 0.41, 3.99], [1.06, 8.56, 9.42], [10.71, 11.5, 13.47], [6.03, 2.66, 8.99], [3.76, 11.74, 10.85], [7.5, 12.47, 3.85], [6.79, 9.98, 6.55], [9.75, 13.28, 6.78], [3.49, 8.91, 0.92], [0.34, 2.75, 12.19], [1.42, 7.46, 6.94], [11.27, 2.51, 7.15], [5.17, 1.31, 6.69], [5.97, 4.84, 11.56], [9.28, 8.77, 6.99], [11.2, 7.63, 14.48], [9.93, 0.67, 8.68], [7.15, 5.7, 2.61], [5.99, 13.36, 7.23], [10.19, 10.03, 4.69], [3.67, 12.08, 8.15], [2.39, 6.2, 11.23], [12.62, 8.75, 5.14], [8.12, 4.48, 6.42], [11.5, 12.73, 11.16], [7.07, 1.68, 1.95]]}}, "density": {"method": "The volume that VASP's r²SCAN+rVV10 gave after the learned potential's quench.", "known_error": "It was about 4% under the measured density in 32 chalcogenide glasses and films.", "g_per_cm3": 4.31}, "thermal_conductivity": {"method": "Calculated by the harmonic theory of Allen and Feldman, in r²SCAN+rVV10 without spin, by our plane-wave PAW DFT code. That relaxed the cell's atoms again at its volume, to 0.003 eV/Å, and found its force constants by perturbation theory, at 300 eV and Γ. They were interpolated to 4×4×4 wavevectors. The long-ranged forces of the Born charges are left out in this cell, where the filled and empty levels at that k-point, which may be a defect's, lie within 0.5 eV, and the levels there are smeared by 0.05 eV. A mode's diffusivity sums its couplings to the others by the heat flux, and we gave that sum's delta function a Gaussian's standard deviation of 0.45 meV, which is four spacings of the lower half of the modes. The modes have Bose–Einstein statistics, and the structure is frozen at every temperature. Anharmonicity, the long free paths of sound waves, any electrons' heat and a film's interfaces are left out.", "known_error": "It usually reads low, and it failed its check on changes. For about 35 chalcogenide glasses and films at room temperature, it gave a median of about 0.75 of the measured value, and 0.6 to 1.15 for eight in ten. Most bulk selenides read about 0.7, as did Ge₂Sb₂Te₅, the best-measured film, while one laboratory's films and two Te-rich glasses mostly read high. It followed the changes among bulk Ge–Ga–Se glasses, but among like tellurides it did worse than assuming none. Other temperatures are unchecked, and many such glasses soften or crystallise below 600 K.", "at_300_k_w_per_m_k": 0.127, "along_x_y_and_z_at_300_k_w_per_m_k": [0.134, 0.127, 0.119], "by_temperature_w_per_m_k": {"100 K": 0.114, "150 K": 0.121, "200 K": 0.124, "250 K": 0.126, "300 K": 0.127, "400 K": 0.128, "500 K": 0.129, "600 K": 0.129}}, "notes_on_the_results": {"caution": ["Some or all of this glass's cells have partly unmixed, into domains about as wide as a cell. So the values can depend on the cell's size, and needn't be a uniform glass's. "]}, "run_times": ["r²SCAN+rVV10 relaxation, perturbation theory and Allen–Feldman sums in our DFT code (101 atoms): 1,032 s on 16 vCPUs (AMD EPYC)."]}